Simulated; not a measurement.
{"formula": "Ca6P2NCl3", "space_group": "C2/m", "property": "refractive index and optical absorption", "method": {"name": "r²SCAN by independent particles, moved to HSE06's gap, without excitons, local fields, phonons or spin–orbit coupling", "program": "dft", "known_error": "In our tests on 54 crystals with direct gaps over 1.2 eV, it missed the refractive index measured below the gap by 3% on average, while Abbe numbers were about a quarter too high, and absorption near the edge was often only half the measured."}, "notes": ["The onsets share the error of HSE06's gap. In our tests on 150 semiconductors to which it gave 1 to 4 eV, HSE06 missed the measured gap by 0.3 eV on average, and was up to about 1 eV too narrow in ionic ones.", "Coordinates of k are in the reciprocal axes of the conventional cell.", "The remaining notes are on the crystal's structure and ground state.", "The gap in r²SCAN is typically 20 to 30% too narrow, by our tests."], "values": {"refractive_index_at_long_wavelengths": 2.19, "electronic_permittivity": 4.81, "refractive_index_at_589_nm": 2.35, "refractive_index_at_589_nm_by_polarisation": {"perpendicular to the ab plane": 2.28, "along b": 2.39, "along a": 2.39}, "birefringence_at_long_wavelengths": 0.059, "birefringence_at_589_nm": 0.11, "abbe_number": null, "onset_of_direct_absorption_at_1_per_μm_eV": 2.87, "onset_above_band_gap_eV": 0.3, "onset_of_direct_absorption_at_10_per_μm_eV": 3.11, "direct_absorption_at_589_nm_per_μm": 0, "efficiency_of_an_ideal_solar_cell_0.5_μm_thick_by_direct_absorption_percent": 6.5}, "structure": {"cell": {"a": 6.943, "b": 12.075, "c": 7.074, "beta": 108.75}, "sites": [["Ca", "4i", 0.2363, 0, 0.7995], ["Ca", "8j", 0.2168, 0.1501, 0.2028], ["P", "4g", 0, 0.3324, 0], ["N", "2a", 0, 0, 0], ["Cl", "2d", 0, 0.5, 0.5], ["Cl", "4h", 0, 0.1578, 0.5]], "relaxed_in": "r²SCAN", "starting_structure": "a calculated one from the Alexandria database"}, "ground_state": {"method": "r²SCAN", "program": "dft", "energy_above_hull_meV_per_atom": 40, "magnetic_order": "none"}, "notes_on_the_results": {"notes": ["Every transition is moved up by 0.55 eV, which makes the least direct gap 2.69 eV, as in HSE06. The band gap in HSE06 is 2.57 eV, and without phonons nothing is absorbed between the two.", "The transition across r²SCAN's least direct gap, at the zone-boundary point k = (0, 1, 0), is forbidden or nearly so: its Kane energy 2|p|²/m is under 0.01 eV. The first transition at that point whose mean Kane energy is 1 eV or more lies 2.19 eV higher.", "Some polarisation reaches 1 per μm at 2.77 eV, and at 3.03 eV all of them do, a spread of 0.26 eV. The first polarisation lies along b and the last nearly perpendicular to the ab plane, 90° apart.", "Up to 10 eV, the mean ε₂, smoothed by 0.1 eV, has 5 peaks, of which the lowest in energy and the most prominent are 4.1 at 3.7 eV, 6.2 at 4.9 eV, 4.7 at 6.1 eV and 3.7 at 9.0 eV.", "The mean index rises by 0.1698 from 656 to 486 nm, for an Abbe number of 8.0, which doesn't count, since the crystal absorbs at or near those wavelengths.", "Sunlight (AM1.5G) offers 5.4 mA/cm² above the band gap of 2.57 eV, of which a film 500 nm thick on a mirror, with no reflection at its front, absorbs 3.1 by direct transitions. With only the radiative loss of a perfect absorber with that gap, a film's efficiency would be 6.5%."]}, "run_times": {"this_property": ["HSE06 single point with band energies (12 atoms, 36 k-points, bands at 5 k-points): 21 s on 16 vCPUs (Intel Xeon).", "r²SCAN single point with independent-particle optics (12 atoms, 4×4×4 k-mesh, 131 bands, k·p interpolation between the k-points): 99 s on 4 vCPUs (Intel Xeon).", "r²SCAN single point with independent-particle optics (12 atoms, 4×4×4 k-mesh, 1 k-point for the optics, 51 empty bands): 29 s on 4 vCPUs (Intel Xeon).", "Together these used 14 vCPU-minutes."]}}